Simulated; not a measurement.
{"formula": "Na3AgS2", "space_group": "Ibam", "property": "Seebeck coefficient against doping and temperature", "of": {"carriers": "holes"}, "method": {"name": "Boltzmann equation at a constant relaxation time, on HSE06's bands with spin–orbit coupling, as our own script fitted them to its levels and r²SCAN's", "program": "The DFT code and BoltzTraP2 26.3.1", "known_error": "In our only tests with gaps over 1 eV in r²SCAN, on three oxides and TiCoSb, whose gaps reach 2.2 eV, it fell short of all 14 measured coefficients, typically by a third."}, "notes": ["BoltzTraP2 interpolated the bands from 151 k-points that symmetry leaves distinct, and misses further points near the edges by about 2 meV.", "Each mass is that of one parabolic band with as many holes and the same conductivity or Seebeck coefficient.", "The values without an axis are for grains of all orientations side by side.", "While one sign of carrier conducts, the coefficient depends on how the relaxation time changes with energy, and not on its length. The second set of values has scattering in proportion to the density of states, which in doped crystals missed measurements by more, nearly always falling short, and sometimes had the wrong sign.", "Doping only moves the Fermi level in the static crystal's bands, which is crude at 10²¹ per cm³. Phonon drag and polarons are left out, and whether the crystal can be so doped or so heated isn't calculated.", "The remaining notes are on the crystal's structure and ground state.", "r²SCAN puts Cu's and Ag's filled d levels too high, so such a compound's gap is typically 0.6 to 1.1 eV too narrow, and can close."], "caution": "Some of these results are doubtful; see the notes after them.", "values": {"net_doping_per_cm3": [1e+18, 1e+19, 1e+20, 1e+21], "seebeck_coefficient_microvolt_per_K": {"300 K": [626, 429, 238, 86], "600 K": [728, 530, 333, 151], "900 K": [787, 589, 391, 201]}, "seebeck_coefficient_with_scattering_by_density_of_states_microvolt_per_K": {"300 K": [547, 350, 164, 9], "600 K": [650, 452, 256, 73], "900 K": [713, 515, 318, 128]}, "seebeck_coefficient_by_axis_microvolt_per_K": {"a": {"300 K": [632, 434, 244, 91], "600 K": [737, 539, 343, 161], "900 K": [798, 600, 402, 212]}, "b": {"300 K": [621, 424, 234, 79], "600 K": [717, 519, 322, 138], "900 K": [773, 575, 378, 186]}, "c": {"300 K": [626, 428, 237, 89], "600 K": [729, 531, 334, 154], "900 K": [789, 590, 393, 203]}}, "conductivity_over_relaxation_time_1e18_per_ohm_m_s": {"300 K": [0.019, 0.19, 1.9, 14], "600 K": [0.012, 0.12, 1.2, 9.2], "900 K": [0.0077, 0.077, 0.76, 6.6]}, "conductivity_over_relaxation_time_by_axis_1e18_per_ohm_m_s": {"a": {"300 K": [0.02, 0.2, 1.9, 15], "600 K": [0.013, 0.13, 1.3, 10], "900 K": [0.0089, 0.088, 0.87, 7.7]}, "b": {"300 K": [0.021, 0.21, 2.0, 14], "600 K": [0.012, 0.12, 1.2, 9.2], "900 K": [0.0076, 0.076, 0.74, 6.3]}, "c": {"300 K": [0.017, 0.17, 1.6, 11], "600 K": [0.01, 0.1, 1.0, 8.0], "900 K": [0.0068, 0.068, 0.66, 5.8]}}, "fermi_level_below_the_valence_band_top_eV": {"300 K": [-0.12, -0.06, 0.01, 0.1], "600 K": [-0.32, -0.2, -0.08, 0.06], "900 K": [-0.55, -0.37, -0.19, 0.0]}, "conductivity_mass_in_electron_masses": {"300 K": [1.5, 1.5, 1.5, 2.1], "600 K": [2.4, 2.4, 2.4, 3.1], "900 K": [3.6, 3.6, 3.7, 4.3]}, "seebeck_mass_in_electron_masses": {"300 K": [2.8, 2.8, 2.9, 3.0], "600 K": [3.1, 3.1, 3.1, 3.1], "900 K": [3.2, 3.2, 3.2, 3.2]}, "highest_power_factor_over_relaxation_time_1e10_W_per_m_K2_s": {"300 K": 13, "600 K": 22, "900 K": 27}, "doping_at_that_power_factor_per_cm3": {"300 K": 3e+20, "600 K": 7e+20, "900 K": 1e+21}, "seebeck_coefficient_at_that_power_factor_microvolt_per_K": {"300 K": 151, "600 K": 179, "900 K": 201}, "gap_of_these_bands_eV": 3.25}, "structure": {"cell": {"a": 6.4, "b": 12.566, "c": 6.876}, "sites": [["Na", "4a", 0, 0, 0.25], ["Na", "8g", 0, 0.2665, 0.25], ["Ag", "4d", 0.5, 0, 0], ["S", "8j", 0.2302, 0.1313, 0]], "relaxed_in": "r²SCAN", "starting_structure": "a measured one from the Crystallography Open Database"}, "ground_state": {"method": "r²SCAN", "program": "dft", "energy_above_hull_meV_per_atom": 0, "magnetic_order": "none"}, "notes_on_the_results": {"notes": ["The bands are r²SCAN's, corrected by a fit to HSE06's own levels at 36 k-points. Near the edges the fit misses a point that is left out of it by about 5 meV, on average.", "The bands have a gap of 3.25 eV, against a gap of 2.67 eV in r²SCAN with spin–orbit coupling.", "Within 0.3 eV of their top, the valence bands have maxima at the zone-boundary point k = (0.5, 0.5, 0) (2 valleys), at the zone-boundary point k = (0, 1, 0) (one valley, 0.02 eV lower), at the zone-boundary point k = (0, 1, 0) (one valley, 0.12 eV lower), at a point near k = (0.46, 0, 0.15) (2 valleys, 0.21 eV lower) and further off at other points. Here k is in the reciprocal axes of the conventional cell. Valleys with a barrier of under 15 meV between them count as one.", "The highest power factor is sought among the dopings of 10¹⁷ to 10²¹ per cm³ that give the coefficient the carriers' own sign, and leave the Fermi level within 0.5 eV of the gap. At 900 K it is still rising at one of those limits.", "The remaining notes are on the crystal's structure and ground state.", "Learned potentials relaxed some other structures of this formula and put them higher, and DFT didn't calculate them, so one may still be lower."]}, "run_times": {"this_property": ["r²SCAN+SOC single point with band energies, 6 runs (12 atoms, 32 k-points): from 8 s (bands at 4 k-points) to 53 s (bands at 125 k-points) on 16 vCPUs (Intel Xeon), summing to 2.0 min.", "Gaussian-process model of a hybrid's correction to the bands, 3 runs: 1 s each on 4 vCPUs (AMD EPYC), summing to 3 s.", "HSE06+SOC single point with band energies, 2 runs (12 atoms, 16 k-points, light settings): 82 s (bands at 12 k-points) and 2.0 min (bands at 18 k-points) on 16 vCPUs (Intel Xeon).", "BoltzTraP2, band interpolation and Boltzmann transport (12 atoms, 10 bands, 151 irreducible k-points): 4 s on 4 vCPUs (AMD EPYC).", "BoltzTraP2, band interpolation and search for valleys (12 atoms, 10 bands, 151 irreducible k-points): 2 s on 4 vCPUs (AMD EPYC).", "Together these used 87 vCPU-minutes."]}}